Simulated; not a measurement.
{"fragment": "Al(dmap)Cl", "formula": "AlC5H12NOCl", "abbreviations": {"dmap": "1-dimethylamino-2-propoxide, C5H12NO"}, "face": "NiAl(100)", "about": "Part of a network of reactions for the thermal atomic layer deposition of NiAl on itself. The slab was cut from the crystal at rev-vdW-DF2's lattice (a = 2.881 Å), and is 8.6 Å thick, with its lowest 57% of atoms held and Al outermost. In rev-vdW-DF2 its surface energy is 26% above that of the lowest face that was tried, (110), at chemical potentials midway between those of the film's equilibria with its two neighbouring solids. In rev-vdW-DF2's tests of this slab with Cl, CO and an adatom, a finer k-mesh than the energies' moved an energy of adsorption by up to 0.02 eV (1.4%), a wider cell (where the site was the same) by 0.007 eV (0.4%), and more held layers by 0.03 eV (1.9%), where the percentages are of those energies' mean size.", "method": "Plane-wave PAW DFT. rev-vdW-DF2 made the structures and vibrations, from starts that learned potentials proposed, and r²SCAN+rVV10, optB88-vdW and RPBE are single points on those structures. optB88-vdW is close kin to rev-vdW-DF2, so their agreement shows little, and RPBE has no dispersion, so it binds large fragments too weakly. A star marks what is adsorbed. Each fragment is alone in its cell on a clean face, where a film that grows is crowded and rough. Energies are electronic, with no zero-point energy unless they say so. The slab is Al48Ni36, with its lowest 48 atoms held, in a cell of 1.00 nm² by 27.5 Å, with a dipole correction. Its k-mesh is 2×2 shifted for structures and 3×3 shifted for energies, which are extrapolated from a Gaussian smearing of 0.2 eV. Each energy had a search for lower electronic states. rev-vdW-DF2's also tested for a magnet, and the other methods have spin only where it found one. Free molecules and solids were relaxed in rev-vdW-DF2 too, in cells and meshes of their own, and each method has one cutoff for them and the slab. Atoms count as bonded within 1.22 times the sum of their covalent radii plus 0.1 Å, and hollows of different stacking aren't told apart. Wavenumbers are with the slab held still, so by the reduced mass the stretch of a bond to one of its atoms is too low, by up to about half where that atom is much the lighter.", "search": "The learned potential PET-MAD relaxed 112 starts, which were made by docking it at random sites. It then tried 96 changes to the lowest. Another learned potential relaxed 144 more starts. DFT relaxed 5 of the proposed structures.", "known_errors": ["Against 9 binding energies of H, O and small molecules on Ru, Rh and Ir, derived from measurements, the mean absolute error was 0.33 eV (29% of the mean size) in rev-vdW-DF2, 0.49 (43%) in r²SCAN+rVV10, 0.33 (29%) in optB88-vdW and 0.29 (25%) in RPBE. In rev-vdW-DF2, all of them were too strong. RPBE's error is mostly that of NH₃ and two alkanes, which it binds too weakly or not at all. In rev-vdW-DF2, 7 differences between them of over 0.2 eV (0.61 on average) were 25% off, and 100% had the right sign. So rev-vdW-DF2 missed our pass mark (0.2 eV and 25%, with differences under 50% off and 85% right in sign). Trends between faces are barely tested. No measured case had a halogen, a precursor or a large ligand, or was on Mo or a compound.", "In all 26 whole reactions that were checked against tabulated enthalpies (of metal halides, carbonyls and RuO₄), all four methods put the way from the gaseous precursor to the film too far uphill, by a mean 1.6 to 1.9 eV a molecule (47% to 57% of the mean size). Their spread doesn't show this error, and how it's shared among the steps is unknown.", "A random 75 early fragments were searched again, about three times as hard and from another seed. In rev-vdW-DF2 that found a state over 0.1 eV lower (3% of a mean formation energy) in 6 of them, by at most 0.8 eV. The larger ones among them had had about 50 to 65 starts on PET-MAD, where later ones have 112."], "first_starts_that_became_something_else_on_PET-MAD": {"Al(dmap)* + Cl*": 6}, "formation_energy_eV": {"reaction": "Al(solid) + 5 CH4(g) + H2O(g) + NH3(g) + HCl(g) → Al(dmap)Cl* + 7 H2(g)", "rev-vdW-DF2": -0.25, "r²SCAN+rVV10": 0.06, "optB88-vdW": -0.6, "RPBE": 2.51, "range": "3.11 eV, 364% of their mean size (0.66 eV without RPBE)", "signs": "differ"}, "in_rev-vdW-DF2": {"bonded": "Al to 4 Al; O to 1 Al; Cl to 1 Al", "bonds_to_the_slab_Å": {"Al1–Al(s)": [2.58, 2.63, 2.95, 3.02], "O8–Al(s)": [1.88], "Cl21–Al(s)": [2.37]}, "own_bonds_Å": {"C2–C6": 1.52, "Al1–O8": 1.9, "C6–O8": 1.44, "C6–C9": 1.53, "Al1–N12": 2.07, "C9–N12": 1.49, "N12–C13": 1.49, "N12–C17": 1.48, "Al1–Cl21": 2.51}, "bader_charge_e": -0.87, "bader_charges_e": {"Al1": 1.03, "C2": 0.01, "C6": 0.48, "O8": -1.45, "C9": 0.28, "N12": -1.13, "C13": 0.27, "C17": 0.29, "Cl21": -0.89}, "work_function_eV": {"clean": 4.22, "with_it": 2.55}, "largest_move_of_a_slab_atom_Å": 0.15, "poses_and_their_eV_above_it_on_the_structures_mesh": [["Al to 4 Al; O to 1 Al; Cl to 1 Al", 0.0], ["Al to 2 Al; O to 1 Al", 0.08], ["Al to 4 Al; O to 1 Al; Cl to 1 Al", 0.08]], "structure_Å": "Al1 0.00 0.00 1.84; C2 3.61 1.30 3.38; H3 4.11 1.07 4.33; H4 4.38 1.30 2.59; H5 3.16 2.30 3.43; C6 2.55 0.25 3.09; H7 3.03 -0.74 2.95; O8 1.82 0.56 1.88; C9 1.52 0.21 4.22; H10 1.96 -0.23 5.13; H11 1.19 1.24 4.43; N12 0.31 -0.56 3.82; C13 0.57 -2.03 3.87; H14 -0.31 -2.57 3.49; H15 0.79 -2.33 4.91; H16 1.42 -2.28 3.22; C17 -0.84 -0.24 4.69; H18 -1.72 -0.79 4.32; H19 -0.63 -0.54 5.73; H20 -1.05 0.83 4.64; Cl21 -0.44 2.41 2.38; Al(s) -0.28 2.39 0.02; Al(s) 2.24 0.71 0.06; Al(s) -1.89 -0.12 0.08; Al(s) 0.55 -1.80 0.01"}, "run_times": ["a search for a fragment's poses with the learned potential PET-MAD (105 atoms): 559 s on 16 vCPUs (AMD EPYC).", "relaxations with a learned potential, and not DFT (105 atoms): 24 s on one shared H100.", "rev-vdW-DF2 relaxation of a slab, 6 runs (84 to 105 atoms): 53 to 199 s each on 16 vCPUs (AMD EPYC, Intel Xeon).", "rev-vdW-DF2 single point on a slab, with a search for lower electronic states, 4 runs (84 to 105 atoms): 37 to 365 s each on 16 vCPUs (AMD EPYC, Intel Xeon).", "r²SCAN+rVV10 single point on a slab, with a search for lower electronic states, 2 runs (84 to 105 atoms): 130 to 255 s each on 16 vCPUs (AMD EPYC, Intel Xeon).", "optB88-vdW single point on a slab, with a search for lower electronic states, 2 runs (84 to 105 atoms): 44 to 73 s each on 16 vCPUs (AMD EPYC, Intel Xeon).", "RPBE single point on a slab, with a search for lower electronic states, 2 runs (84 to 105 atoms): 44 to 58 s each on 16 vCPUs (AMD EPYC, Intel Xeon).", "rev-vdW-DF2 force constants of an adsorbate by finite differences in the DFT code, 4 runs (105 atoms): 467 to 1,189 s each on 16 vCPUs (AMD EPYC, Intel Xeon)."]}